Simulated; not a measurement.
{"formula": "C", "crystal": "diamond", "space_group": "Fd-3m", "property": "how much a point defect lowers the lattice thermal conductivity", "of": {"defect": "In on C's site", "site": "8a (0.125, 0.125, 0.125)", "charge": 2, "unpaired_electrons": 1, "masses_amu": {"In": 114.8, "C": 12.0}, "1e20_per_cm3_as_percent_of_the_atoms": 0.056}, "method": {"programs": "VASP 6.6.1, with our own scripts for the relaxations and force constants", "steps": ["The defect's spin and starting structure were taken from a separate search of ours in VASP, among several structures. By that search's energies in r²SCAN, set against HSE06's band edges, this is its stable charge for Fermi levels from 0 to 0.08 eV above the valence-band top, in a gap of 5.3 eV.", "The aim was to relax it in r²SCAN in supercells of 64 and 216 sites, and in HSE06 and PBEsol in 64, in a uniform background charge, and to take its force constants from moving the nearby atoms by ±0.02 Å, for its scattering of phonons. The runs have a cutoff of 420 eV and one k-point, away from Γ, but for r²SCAN's relaxation in the small supercell, which has 4 symmetric ones."], "sites_in_the_supercells": {"small": 64, "large": 216}}, "no_result": "Relaxed in r²SCAN, in the small supercell with 4 symmetric k-points, its highest filled level lies only 0.06 eV below the lowest empty one of that spin. Its vibrations would then mix those levels, which force constants don't describe.", "structure": {"host": {"cell_in_Å": {"r²SCAN": {"a": 3.561}, "HSE06": {"a": 3.543}, "PBEsol": {"a": 3.555}}, "sites_in_r²SCAN": [["C", "8a", 0.125, 0.125, 0.125]], "origin_choice": 2, "starting_structure": "a measured one from the Crystallography Open Database"}}, "notes": ["VASP prints its BRMIX warning once in a charged cell's first, rough run, since that starts from neutral atoms' density. That one is harmless."], "run_times": ["r²SCAN relaxation in VASP (64 atoms): 847 s on 32 vCPUs (AMD EPYC)."]}